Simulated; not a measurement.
{"formula": "K2Os(NO)(NO2)2Cl3", "space_group": "P2_1/m", "property": "Bader charges", "method": {"name": "r²SCAN, with Bader's analysis of the density", "program": "our DFT code", "known_error": "In our tests on over 100 crystals, our DFT code's and VASP's mean charges of an element differed by 0.01 e in the median, and by about 0.3 e at most, in perchlorates, where our DFT code's match a calculation with all the electrons."}, "notes": ["Sites are numbered by element in the order of the structure's list, and are given only where an element's atoms differ by 0.05 e or more.", "A Bader charge is not an oxidation state: in a salt it's usually smaller, and in an alloy it also counts how the atoms share the space.", "Our own script averages the atoms' charges, and gives any maximum of the density on a bond between two like atoms of a non-metal or metalloid to those atoms.", "The values leave out spin–orbit coupling.", "The remaining notes are on the crystal's structure and ground state.", "A measured crystal that otherwise matches it is reported with a distortion to a lower symmetry, which the calculated one lacks.", "The gap in r²SCAN is typically 20 to 30% too narrow, by our tests."], "values": {"mean_charges_e": {"K": 0.89, "Os": 1.67, "N": 0.33, "Cl": -0.6, "O": -0.53}, "charges_of_unlike_sites_e": {"N1": 0.12, "N2": 0.43, "Cl1": -0.57, "Cl2": -0.62, "O1": -0.38, "O2": -0.55, "O3": -0.58}, "mean_basin_volumes_Å3": {"K": 21.1, "Os": 13.2, "N": 8.7, "Cl": 32.3, "O": 16.3}}, "structure": {"cell": {"a": 6.858, "b": 7.645, "c": 10.362, "beta": 102.24}, "sites": [["K", "2e", 0.1025, 0.25, 0.1274], ["K", "2e", 0.7187, 0.25, 0.466], ["Os", "2e", 0.3866, 0.25, 0.7652], ["N", "2e", 0.4991, 0.25, 0.9321], ["N", "4f", 0.1952, 0.057, 0.8024], ["Cl", "2e", 0.211, 0.25, 0.545], ["Cl", "4f", 0.3981, 0.5283, 0.2955], ["O", "2e", 0.5568, 0.25, 0.0451], ["O", "4f", 0.128, 0.5542, 0.719], ["O", "4f", 0.1521, 0.0511, 0.913]], "relaxed_in": "r²SCAN", "starting_structure": "a measured one from the Crystallography Open Database"}, "ground_state": {"method": "r²SCAN", "program": "our DFT code", "energy_above_hull_meV_per_atom": 87, "magnetic_order": "none"}, "notes_on_the_results": {"notes": ["The basins leave out 2% of the cell, where the density is under 0.001 electrons per bohr³.", "The remaining notes are on the crystal's structure and ground state.", "The crystal's relaxation began in space group P-1 with 28 atoms in the primitive cell, and ended within 0.03 Å of the higher symmetry of space group P2_1/m."]}, "run_times": {"this_property": ["Our DFT code, r²SCAN single point with Bader charges (28 atoms, 80 k-points): 28 s on 16 vCPUs (AMD EPYC)."]}}